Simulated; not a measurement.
{"formula": "RbLiBr2", "space_group": "Cmcm", "property": "electric field gradients and quadrupole couplings", "method": {"name": "r²SCAN+rVV10", "program": "dft", "known_error": "In our tests on 74 crystals, 83 quadrupole couplings of various elements lay typically 10% from the measured ones, and within 25% four times in five, though small ones can be far off."}, "notes": ["The gradients are for atoms at rest. Vzz is the tensor's principal value of largest size. A coupling is the size of eQVzz/h, for the isotope's tabulated quadrupole moment Q (Stone, IAEA, INDC(NDS)-0833, 2021). A site's number counts its element's sites in the structure's order.", "The remaining notes are on the crystal's structure and ground state.", "The gap of a halide in r²SCAN+rVV10 is typically 25 to 35% too narrow, by our tests."], "structure": {"cell": {"a": 4.334, "b": 15.041, "c": 7.524}, "sites": [["Rb", "4c", 0, 0.3733, 0.25], ["Li", "4c", 0, 0.1083, 0.25], ["Br", "4a", 0, 0, 0], ["Br", "4c", 0, 0.6962, 0.25]], "relaxed_in": "r²SCAN+rVV10", "starting_structure": "a measured one from the Crystallography Open Database"}, "values": {"sites": {"Rb": {"Vzz_1e21_V_per_m2": -1.02, "asymmetry": 0.6, "isotope": "87Rb", "quadrupole_coupling_size_MHz": 3.29, "highest_NQR_line_MHz": 1.74}, "Li": {"Vzz_1e21_V_per_m2": -0.035, "asymmetry": 0.64, "isotope": "7Li", "quadrupole_coupling_size_MHz": 0.034, "highest_NQR_line_MHz": 0.018}, "Br1": {"Vzz_1e21_V_per_m2": 6.96, "asymmetry": 0.27, "Vzz_axis": "at 17° to its shortest bond (to Li)", "isotope": "79Br", "quadrupole_coupling_size_MHz": 52.0, "highest_NQR_line_MHz": 26.3}, "Br2": {"Vzz_1e21_V_per_m2": 6.07, "asymmetry": 0.36, "Vzz_axis": "along a", "isotope": "79Br", "quadrupole_coupling_size_MHz": 45.3, "highest_NQR_line_MHz": 23.1}}}, "ground_state": {"method": "r²SCAN+rVV10", "program": "dft", "energy_above_hull_meV_per_atom": 1, "magnetic_order": "none"}, "notes_on_the_results": {"notes": ["By Löwdin's projections, Br1's p orbital along the axis of Vzz holds 1.90 electrons, and the two across it 1.94 each on average; Br2's p orbital along the axis of Vzz holds 1.90 electrons, and the two across it 1.94 each on average. These counts move charge from anions to cations, so they compare only between sites with like neighbours, and to about 0.03 electron. In our tests an imbalance of under 0.2 electron followed the gradient poorly."]}, "run_times": {"this_property": ["r²SCAN+rVV10 single point with electric field gradients (8 atoms, 160 k-points): 9 s on 4 vCPUs (AMD EPYC).", "r²SCAN+rVV10 single point (8 atoms, 160 k-points): 13 s on 4 vCPUs (AMD EPYC).", "Together these used 88 vCPU-seconds."]}}